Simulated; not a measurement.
{"material": "amorphous Zr₈₃Hf₁₇ oxide", "family": "amorphous high-κ oxides", "design": {"base": "Zr", "second": "Hf", "second_percent": 17, "third": null, "third_percent": 0, "fourth": null, "fourth_percent": 0, "nitrogen": 0}, "nominal_atomic_percent": {"Hf": 5.67, "O": 66.67, "Zr": 27.67}, "method": "One cell of this glass, which learned potentials quenched from the melt and DFT then relaxed. One cell's values scatter about the glass's. Springs kept the hot anions from pairing. So fast a quench leaves more disorder than a real glass has, and the composition may really crystallise or unmix. VASP then calculated the cells in r²SCAN+rVV10 at one k-point, without spin. A cell counts as relaxed if no force is over 0.15 eV/Å. A learned potential proposes how the ions follow a strain or a field, and directions in which it slides are pinned. That can leave one cell's modulus a fifth too high. The moduli are Voigt's averages, an upper bound. Neighbours are counted within 1.32 times the cation's usual distance to its three nearest anions, and their means are over the cations. The mean bond length averages each kind of bond's median. The formation energy is from the elements' crystals and molecules, whose runs had their own cutoff and k-meshes, with no correction. The electrons' responses are plain r²SCAN's. The spectrum is of independent electrons on a finer mesh, with the empty bands raised by HSE06's shift. Tauc's line is fitted where α is 30,000 to 200,000 per cm, and no gap is given where it ends well below the cells' lowest transitions. The index is at 633 nm, from ε∞ in a finite field, with that spectrum's dispersion.", "check_against_measurements": {"summary": "Against measurements on dense films and bulk glasses of oxides and oxynitrides, this method's mean error, and its root-mean-square error in a change, were: density 1% low and 5% (45 cases); Young's modulus 18% low and 21% (29 cases); index 1% high and 3% (34 cases); dielectric constant κ 3% low and 37% (76 cases); Tauc gap 13% low and 23% (31 cases, and 1 with no value). Over amorphous materials of all sorts, they were 1% high and 2% for 50 bond lengths, and 1% high and 13% for 53 coordination numbers. No formation energy or thermal conductivity was compared.", "properties": {"density": {"bar": "met", "least_change_taken_as_resolved": "12%"}, "Young's modulus": {"bar": "missed, with an error in a change of 21% (23% among films), against a bar of 11% and 64% for predicting no change", "least_change_taken_as_resolved": "26%"}, "refractive index": {"bar": "missed, with an error in a change of 4.1% among films, against a bar of 3.5% and 19% for predicting no change", "least_change_taken_as_resolved": "7%"}, "dielectric constant κ": {"bar": "missed, with an error in a change of 37% (45% among films), against a bar of 15% and 90% for predicting no change", "least_change_taken_as_resolved": "57%"}, "Tauc gap": {"bar": "missed, with an error in a change of 23%, against a bar of 9% and 39% for predicting no change", "least_change_taken_as_resolved": "26%"}, "mean bond length": {"bar": "missed, with an error in a change of 2.7% among films, against a bar of 2% and 22% for predicting no change", "least_change_taken_as_resolved": "4%"}, "mean coordination number": {"bar": "missed, with an error in a change of 13% (15% among films), against a bar of 10% and 69% for predicting no change", "least_change_taken_as_resolved": "17%"}}}, "known_limit": "In the comparison with measurements, five of nine films with much La or Zr had a calculated κ of 1.6 to 1.8 times the measured one, though two of LaLuO₃ had a third too little. So a rise in κ that comes from adding either may not be real.", "atoms_in_the_cell": {"Hf": 6, "O": 68, "Zr": 28}, "density_g_per_cm3": 6.195, "youngs_modulus_gpa": 148.208, "mean_coordination": 6.441, "mean_bond_length_angstrom": 2.122, "formation_energy_ev_per_atom": -3.664, "static_dielectric_constant": 24.294, "refractive_index": 2.186, "tauc_gap_ev": 5.069, "bulk_modulus_gpa": 138.626, "shear_modulus_gpa": 56.063, "electronic_dielectric_constant": 4.616, "hse06_gap_between_levels_at_gamma_ev": 4.964, "failures": [], "structure_from_the_learned_potential": {"cubic_cell_side_angstrom": 10.818, "positions_angstrom": {"Hf": [[3.97, 6.774, 5.902], [0.791, 10.072, 8.706], [4.15, 6.355, 9.607], [2.468, 0.784, 1.895], [9.095, 1.113, 3.356], [6.656, 4.228, 10.557]], "O": [[5.536, 2.517, 9.585], [3.094, 2.198, 3.218], [6.969, 0.368, 3.116], [3.559, 2.357, 0.629], [5.51, 8.443, 2.028], [7.908, 5.573, 9.377], [3.513, 7.644, 0.283], [1.261, 2.399, 1.459], [2.654, 9.938, 3.283], [4.627, 0.218, 4.621], [10.441, 5.526, 2.136], [5.9, 7.524, 9.876], [10.504, 2.655, 10.107], [7.664, 5.18, 4.051], [8.342, 0.508, 5.289], [4.149, 1.912, 6.613], [2.036, 4.53, 3.798], [9.666, 2.974, 6.494], [5.523, 5.018, 8.905], [5.404, 2.974, 4.584], [0.194, 8.332, 7.956], [8.534, 4.38, 0.849], [6.968, 3.64, 7.11], [7.968, 0.028, 8.822], [10.214, 10.525, 10.163], [1.64, 3.156, 6.147], [6.058, 6.591, 5.902], [0.66, 8.023, 2.287], [5.163, 10.4, 9.709], [4.516, 7.139, 7.791], [8.466, 5.97, 6.775], [1.22, 1.331, 8.301], [2.193, 6.191, 9.199], [4.509, 4.694, 2.971], [10.182, 3.041, 3.394], [0.715, 7.984, 4.861], [0.722, 10.603, 1.877], [2.939, 3.536, 8.769], [8.019, 2.973, 9.511], [6.537, 5.703, 1.456], [10.28, 5.728, 4.837], [10.73, 5.18, 7.799], [6.626, 8.784, 4.331], [4.18, 10.649, 1.262], [1.944, 6.357, 6.291], [3.928, 4.673, 6.43], [2.005, 0.092, 5.934], [3.961, 7.179, 3.825], [7.194, 0.152, 0.456], [2.423, 6.102, 1.914], [1.321, 4.48, 0.28], [1.323, 8.79, 10.444], [9.371, 9.913, 2.738], [10.211, 7.139, 0.081], [10.181, 10.762, 7.279], [10.8, 0.67, 4.433], [3.984, 8.821, 5.759], [7.425, 8.484, 8.011], [9.027, 8.378, 5.856], [4.285, 5.051, 0.393], [8.362, 7.442, 2.908], [6.191, 0.03, 6.701], [6.299, 2.864, 1.298], [2.166, 0.418, 10.538], [9.202, 1.711, 1.396], [8.188, 8.548, 0.565], [7.783, 2.624, 3.988], [2.879, 9.803, 8.377]], "Zr": [[10.413, 9.182, 0.884], [4.522, 9.222, 3.784], [6.922, 9.349, 9.846], [5.096, 3.296, 7.743], [8.232, 10.118, 6.893], [7.401, 9.323, 2.422], [0.97, 6.323, 3.544], [1.362, 6.648, 0.207], [3.327, 3.257, 4.884], [3.863, 10.644, 6.668], [3.382, 9.602, 10.363], [0.747, 9.686, 3.811], [6.399, 3.937, 3.055], [4.606, 6.574, 1.897], [7.741, 7.129, 4.875], [2.835, 3.967, 1.803], [8.797, 4.197, 8.031], [8.676, 6.383, 1.222], [10.372, 3.533, 1.315], [10.57, 7.056, 6.591], [1.857, 4.735, 7.515], [8.86, 1.271, 10.257], [6.682, 6.626, 7.948], [6.37, 1.161, 4.99], [0.492, 1.411, 6.349], [9.21, 4.013, 4.804], [1.748, 2.39, 10.009], [5.392, 1.253, 0.329]]}}, "structure_relaxed_by_dft": {"cubic_cell_side_angstrom": 10.81, "positions_angstrom": {"Hf": [[3.977, 6.775, 5.89], [0.806, 10.082, 8.7], [4.139, 6.333, 9.593], [2.454, 0.779, 1.902], [9.088, 1.118, 3.359], [6.638, 4.227, 10.561]], "O": [[5.536, 2.511, 9.576], [3.113, 2.195, 3.202], [6.952, 0.373, 3.114], [3.552, 2.336, 0.615], [5.499, 8.446, 2.016], [7.902, 5.58, 9.4], [3.493, 7.615, 0.276], [1.257, 2.394, 1.464], [2.632, 9.947, 3.303], [4.618, 0.219, 4.624], [10.449, 5.526, 2.102], [5.871, 7.521, 9.87], [10.49, 2.656, 10.099], [7.65, 5.185, 4.06], [8.339, 0.514, 5.285], [4.164, 1.907, 6.612], [2.034, 4.521, 3.789], [9.67, 2.97, 6.505], [5.533, 5.013, 8.902], [5.401, 2.976, 4.587], [0.214, 8.347, 7.925], [8.512, 4.371, 0.87], [6.987, 3.661, 7.112], [7.944, 0.036, 8.823], [10.208, 10.521, 10.146], [1.647, 3.15, 6.142], [6.058, 6.589, 5.89], [0.655, 8.009, 2.272], [5.152, 10.407, 9.704], [4.513, 7.109, 7.781], [8.474, 5.976, 6.782], [1.234, 1.343, 8.298], [2.18, 6.182, 9.185], [4.505, 4.692, 2.977], [10.158, 3.044, 3.403], [0.724, 7.962, 4.847], [0.71, 10.592, 1.863], [2.955, 3.547, 8.763], [8.009, 2.981, 9.523], [6.523, 5.692, 1.459], [10.266, 5.723, 4.822], [10.728, 5.168, 7.8], [6.617, 8.789, 4.32], [4.17, 10.634, 1.273], [1.947, 6.355, 6.282], [3.93, 4.668, 6.416], [1.997, 0.085, 5.973], [3.946, 7.177, 3.813], [7.186, 0.126, 0.474], [2.429, 6.093, 1.908], [1.336, 4.459, 0.272], [1.325, 8.788, 10.425], [9.361, 9.906, 2.744], [10.209, 7.137, 0.057], [10.164, 10.779, 7.298], [10.799, 0.668, 4.425], [4.004, 8.81, 5.759], [7.424, 8.472, 8.011], [9.036, 8.387, 5.841], [4.3, 5.026, 0.386], [8.341, 7.435, 2.887], [6.192, 0.021, 6.701], [6.29, 2.857, 1.305], [2.155, 0.411, 10.534], [9.189, 1.708, 1.4], [8.189, 8.536, 0.55], [7.771, 2.627, 3.996], [2.891, 9.795, 8.387]], "Zr": [[10.407, 9.174, 0.859], [4.51, 9.226, 3.772], [6.904, 9.338, 9.837], [5.102, 3.295, 7.735], [8.229, 10.112, 6.893], [7.393, 9.327, 2.399], [0.975, 6.31, 3.533], [1.355, 6.629, 0.205], [3.327, 3.253, 4.873], [3.859, 10.633, 6.676], [3.382, 9.586, 10.368], [0.714, 9.66, 3.793], [6.397, 3.939, 3.058], [4.6, 6.57, 1.894], [7.739, 7.146, 4.861], [2.844, 3.958, 1.79], [8.807, 4.196, 8.05], [8.667, 6.377, 1.198], [10.361, 3.523, 1.323], [10.571, 7.054, 6.582], [1.862, 4.735, 7.501], [8.848, 1.269, 10.251], [6.684, 6.616, 7.94], [6.364, 1.161, 4.992], [0.478, 1.417, 6.343], [9.182, 4.015, 4.823], [1.755, 2.39, 10.001], [5.385, 1.252, 0.335]]}}, "run_times": ["melt and quench on the learned potential PET-MAD-S 1.6 (with VASP's single points, to correct its pressure), 6 runs (99 to 102 atoms): 4,863 to 7,827 s each on 4 vCPUs (AMD EPYC).", "r²SCAN+rVV10 relaxation in VASP, 6 runs (99 to 102 atoms): 268 to 1,756 s each on 16 vCPUs (AMD EPYC, Intel Xeon).", "r²SCAN response to a field in VASP, 4 runs (99 to 102 atoms): 1,008 to 2,651 s each on 16 vCPUs (AMD EPYC, Intel Xeon).", "r²SCAN+rVV10 force constants in VASP, 4 runs (99 to 102 atoms): 640 to 883 s each on 16 vCPUs (AMD EPYC).", "r²SCAN+rVV10 elastic constants in VASP, 6 runs (99 to 102 atoms): 757 to 1,436 s each on 16 vCPUs (AMD EPYC, Intel Xeon).", "HSE06 levels in VASP, 4 runs (99 to 102 atoms): 168 to 373 s each on 16 vCPUs (AMD EPYC, Intel Xeon).", "r²SCAN optical spectrum in VASP, 4 runs (99 to 102 atoms): 708 to 1,038 s each on 16 vCPUs (AMD EPYC)."]}